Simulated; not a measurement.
{"formula": "Pb5Zr4TiO15", "space_group": "Cm", "property": "point defect", "of": {"defect": "Tl on Pb's site", "site": ["Pb", "2a", -0.0019, 0, 0.7963]}, "method": {"name": "HSE06 supercell at one k-point, with the atoms held where r²SCAN left them after a search in PBEsol, and corrected for its size", "program": "VASP 6.6.1, with our DFT code for the band gap and the permittivities, and pydefect 0.10.1 for the correction", "known_error": "Only two deep acceptors' levels were checked, which were 0.06 and 0.13 eV deeper than measured."}, "notes": ["Charges from +1 to −1 were calculated, in a supercell of 125 atoms whose images lie 9.3 Å apart. There, at one mean-value k-point, away from Γ, VASP relaxed eleven defect structures with PBEsol, and then, with r²SCAN, the best at each charge that the defect held. A relaxation stops, often at its first step in the second functional, once it is predicted to gain under 4 meV more in the first or 8 meV in the second, and that gain is counted. One that runs out of steps may have up to 50 meV left. The size correction (after Kumagai and Oba) uses a static permittivity of 22 to 62 by axis. Of three sites it is on the one that is lowest at a charge of −1, by 0.04 and 0.29 eV in PBEsol. Its other charges were started only there, and on another site its levels may differ. Of the five sites that Pb has, only three were calculated.", "Spin–orbit coupling is left out, and could move a level in the 6p shell of Tl by half an eV or more, though hardly one in its 6s shell.", "Only the nearest neighbours are listed, so longer bonds may be left out.", "In such a compound of Pb and Ti, HSE06's gap may be too wide as well as too narrow, and the levels' depths err with it.", "The remaining notes are on the crystal's structure and ground state.", "In a wide-gap oxide of Ti, V, Nb, Ta, Mo or W, the gap in r²SCAN is typically 0 to 15% below the measured edge of absorption, by our tests.", "With spin–orbit coupling a gap in r²SCAN is usually too narrow, so it needn't be nearer the real one than the gap without."], "values": {"host_band_gap_eV": 3.99, "stable_charges": [1, -1], "transition_levels": [{"charges": "+1/-1", "above_valence_band_eV": 0.74, "below_conduction_band_eV": 3.25}]}, "structure": {"cell": {"a": 5.959, "b": 5.865, "c": 20.567, "beta": 90.74}, "sites": [["Pb", "2a", 0, 0, 0], ["Pb", "2a", 0.0004, 0, 0.204], ["Pb", "2a", -0.0019, 0, 0.7963], ["Pb", "2a", -0.0017, 0, 0.408], ["Pb", "2a", 0.9945, 0, 0.5936], ["Zr", "2a", 0.4425, 0, 0.704], ["Zr", "2a", 0.4457, 0, 0.315], ["Zr", "2a", 0.4443, 0, 0.9077], ["Zr", "2a", 0.4455, 0, 0.1115], ["Ti", "2a", 0.468, 0, 0.5099], ["O", "2a", 0.3956, 0, 0.6049], ["O", "2a", 0.4003, 0, 0.0126], ["O", "2a", 0.4, 0, 0.421], ["O", "2a", 0.3993, 0, 0.8088], ["O", "2a", 0.402, 0, 0.2165], ["O", "4b", 0.1554, 0.2525, 0.5147], ["O", "4b", 0.1613, 0.2368, 0.7122], ["O", "4b", 0.1637, 0.2364, 0.1196], ["O", "4b", 0.1655, 0.2375, 0.3231], ["O", "4b", 0.1624, 0.2363, 0.9157]], "relaxed_in": "r²SCAN", "starting_structure": "a calculated one from the Materials Project"}, "ground_state": {"method": "r²SCAN", "program": "our DFT code", "energy_above_hull_meV_per_atom": 34, "magnetic_order": "none"}, "notes_on_the_results": {"notes": ["VASP then ran HSE06 on four of the defect's structures and on the perfect cell, with the atoms held. Those are the states that were stable in r²SCAN or might become so, and the hybrid hasn't tested any other charge. The valence-band top is the perfect cell's highest level, moved by r²SCAN's step from its k-point to the true top, and the gap of 4.0 eV is HSE06's by our DFT code. These values leave out spin–orbit coupling, which narrows the ground state's gap by 0.20 eV.", "As the Fermi level rises through the gap, the defect's charge goes from +1 to −1. (+1/−1) lies 0.74 eV above the valence-band top and 3.25 eV below the conduction-band bottom. It takes more than one electron at once (negative U), and there the charge 0 lies 0.25 eV higher.", "Counting from the valence-band top, the study from r²SCAN's energies, in the same gap, has (+1/−1) at 0.74 eV.", "At a charge of −1, it has 12 O at 2.80 to 3.32 Å, where Pb had 9 O at 2.40 to 3.05 Å, and lies 0.3 Å off the site. At a charge of +1, it has 5 O at 2.25 to 2.34 Å, where Pb had 3 O at 2.40 to 2.43 Å, and lies 0.5 Å off the site."]}, "run_times": {"this_property": ["Our DFT code, r²SCAN single point (25 atoms, 32 k-points): 38 s on 4 vCPUs (Intel Xeon Platinum 8259CL).", "Our DFT code, HSE06 single point with band energies (25 atoms, 25 k-points, bands at 4 k-points): 3.2 min on 16 vCPUs (AMD EPYC).", "Our DFT code, r²SCAN single point with band energies (25 atoms, 50 k-points, bands at 4 k-points): 32 s on 4 vCPUs (Intel Xeon 6975P-C).", "Our DFT code, r²SCAN DFPT Γ-point phonons, permittivity and Born charges with their ground state (25 atoms, 32 k-points, further k-points of its own for the field's response): 6.8 min on 4 vCPUs (Intel Xeon 6975P-C).", "pydefect, finite-size charge corrections, 19 runs: 3 to 10 s each on 4 vCPUs, summing to 80 s.", "Its runs, timed or not, include those on the perfect crystal, and the semilocal search for the defect's structures."]}}